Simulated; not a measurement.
{"formula": "RbPuH2Br8", "space_group": "P-1", "property": "effective masses", "method": {"name": "r²SCAN+rVV10 without spin–orbit coupling or phonons, as the bare bands' conductivity masses, averaged over each edge's carriers at 300 K", "program": "The DFT code and BoltzTraP2 26.3.1"}, "notes": ["A carrier's mass is the harmonic mean over directions.", "The distance to the next band is the least at one k-point, among the states within 0.1 eV of the edge.", "The moments are held in their order, which a real crystal may have lost at 300 K. Another order, even of nearly the same energy, can halve or double a heavy mass.", "Values are capped at 50 mₑ. A heavier mass is only rough, and the interpolation's noise can make it far too light.", "In reality an actinide's 5f bands are much changed by spin–orbit coupling and by correlation, which are left out, so the figures for any edge that is made of them are only a rough guide.", "The remaining notes are on the crystal's structure and ground state.", "A partly filled 5f shell has several states in r²SCAN, and a calculation can end in one that is up to 0.1 eV per atom above the lowest, with another gap and another ranking of the magnetic orders.", "r²SCAN puts the filled 5f levels of plutonium too high and the empty ones too low, so the real gap may be much wider than r²SCAN's, as it was by 1.5 to 2 eV in our tests of three dioxides.", "r²SCAN+rVV10 can choose the wrong magnetic order, or give one to a crystal that really has none."], "caution": "Some of these results are doubtful; see the notes after them.", "values": {"electron_mass_mₑ": "over 50", "electron_masses_by_direction_mₑ": {"at 8° from b": "over 50", "at 12° from [101]": "over 50", "at 15° from [10−1]": "over 50"}, "electron_density_of_states_mass_mₑ": 22, "effective_density_of_conduction_states_at_300_K_per_cm3": 2.7e+21, "distance_to_the_next_conduction_band_of_its_spin_eV": 0.08, "hole_mass_mₑ": 4.3, "hole_masses_by_direction_mₑ": {"at 4° from [111]": 1.8, "at 9° from [1−11]": 8.6, "at 11° from [10−1]": 26}, "hole_density_of_states_mass_mₑ": 5.6, "effective_density_of_valence_states_at_300_K_per_cm3": 3.3e+20, "distance_to_the_next_valence_band_of_its_spin_eV": 0.0}, "structure": {"cell": {"a": 6.643, "b": 8.14, "c": 6.852, "alpha": 85.95, "beta": 98.77, "gamma": 101.56}, "sites": [["Rb", "1a", 0, 0, 0], ["Pu", "1e", 0.5, 0.5, 0], ["H", "2i", 0.3768, 0.8124, 0.6033], ["Br", "2i", 0.2, 0.8956, 0.5572], ["Br", "2i", 0.1275, 0.4331, 0.7857], ["Br", "2i", 0.4245, 0.7854, 0.1184], ["Br", "2i", 0.3453, 0.324, 0.3114]], "relaxed_in": "r²SCAN+rVV10", "starting_structure": "a calculated one from the Alexandria database"}, "ground_state": {"method": "r²SCAN+rVV10", "program": "dft", "energy_above_hull_meV_per_atom": 44, "magnetic_order": "antiferromagnetic"}, "notes_on_the_results": {"notes": ["Electrons: 600 mₑ at 8° from b, 3200 at 12° from [101] and 4200 at 15° from [10−1], with a harmonic mean of 1400. Their density-of-states mass, with all bands and valleys, is 22.4 mₑ. At the edge's own wavevector, the next band of its spin lies 0.12 eV higher. Among the states within 0.1 eV of the edge, that vertical distance falls to about 0.08 eV.", "HSE06 puts a band edge in another valley, so the masses may differ from these.", "The gap of these bands, 0.85 eV, is well under HSE06's, 1.46, so their edges may be other states than the real ones, or have other shapes.", "The magnetic cell is twice as large as the crystal's primitive cell. That folds the bands, so the next band can be the same one, brought from another wavevector.", "The remaining notes are on the crystal's structure and ground state.", "The crystal's relaxation moved far from the starting structure.", "The crystal's strongest bonds, judged by their lengths, formed layers before its relaxation, and now form a three-dimensional network.", "The ground state's moments on plutonium are the spins alone, without the orbital moments that spin–orbit coupling brings. The real moments on plutonium, and their order, may be quite different, or they may vanish."], "on_the_method": {"known_error": "We have no test on magnets or on bands as narrow as its electrons' and holes', whose masses depend strongly on the functional, and whose real carriers often hop as small polarons."}}, "run_times": {"this_property": ["r²SCAN+rVV10 single point with band energies, 6 runs (24 atoms, 60 k-points, spin-polarised): from 2.7 min (bands at 229 k-points) to 13 min (bands at 320 k-points) on 16 vCPUs, summing to 51 min.", "BoltzTraP2, band interpolation and Boltzmann transport (24 atoms, 28 bands, 517 irreducible k-points): 12 s on 4 vCPUs (AMD EPYC).", "Together these used 14 vCPU-hours."]}}